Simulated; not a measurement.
{"formula": "K2Sn2S5", "space_group": "C2/c", "property": "relaxed structure and ground state", "method": {"name": "B3LYP", "program": "dft", "in_general": "The crystal is relaxed with density functional theory in a plane-wave PAW code, using B3LYP, a hybrid functional that was fitted to molecules, with a fifth of exact exchange, with spin. DFT starts from a learned potential's guess (PET-MAD or PET-OMat) where that lies near the starting structure, and from the starting structure too where the guess goes far. A few collinear magnetic orders are tried wherever a moment survives, and the relaxation keeps the starting symmetry unless such an order lowers it. All this is at 0 K, for perfectly ordered crystals, without zero-point energy, spin–orbit coupling, a Hubbard U or long-range dispersion forces. Here r²SCAN relaxes each crystal first and searches its magnetic orders. B3LYP then relaxes it again on a coarser k-mesh, and its energy is corrected to the usual mesh by the change that r²SCAN shows between the two. In HSE06, where we tested it, that leaves an error of about 2 meV per atom in an insulator, and up to 20 in a metal. Where both functionals give a crystal no moments and a gap of over 0.15 eV, and r²SCAN shows that the coarser mesh displaces its structure, that is corrected in the same way."}, "values": {"volume_Å3_per_atom": 28.78, "density_g_per_cm3": 3.05, "formation_energy_eV_per_atom": -0.838, "band_gap_eV": 2.5, "least_direct_gap_eV": 2.71, "magnetic_order": "none"}, "structure": {"cell": {"a": 11.456, "b": 8.109, "c": 11.741, "beta": 108.18}, "sites": [["K", "8f", 0.2124, 0.1686, 0.315], ["Sn", "8f", 0.0945, 0.3486, 0.9423], ["S", "4e", 0, 0.8053, 0.25], ["S", "8f", 0.0133, 0.3645, 0.1123], ["S", "8f", 0.1995, 0.0557, 0.0363]], "relaxed_in": "B3LYP", "starting_structure": "a calculated one from the Materials Project", "before_relaxation": {"space_group": "C2/c", "cell": {"a": 11.124, "b": 7.84, "c": 11.684, "beta": 108.38}, "sites": [["K", "8f", 0.2193, 0.165, 0.3168], ["Sn", "8f", 0.0939, 0.3439, 0.9422], ["S", "4e", 0, 0.8164, 0.25], ["S", "8f", 0.0191, 0.3687, 0.1175], ["S", "8f", 0.1964, 0.0512, 0.0379]]}}, "notes_on_the_results": {"notes": ["Relaxed K₂Sn₂S₅: space group C2/c, 18 atoms in the primitive cell, 28.78 Å³ per atom, 3.05 g/cm³", "Neighbours: K has 8 S at 3.16 to 3.87 Å [1 more S at 4.08 Å]. Sn has 5 S at 2.42 to 2.73 Å [SnS₅ trigonal bipyramid]. S1 has 2 Sn at 2.51 Å (120° apart) and 4 K (2 at 3.74 and 2 at 3.77 Å). S2 has 2 Sn at 2.45 and 2.62 Å (97° apart) and 3 K (1 at 3.16, 1 at 3.36 and 1 at 3.87 Å). S3 has 2 Sn at 2.42 and 2.73 Å (93° apart) and 3 K (1 at 3.21, 1 at 3.36 and 1 at 3.58 Å). The shortest Sn–Sn distance is 3.75 Å and K–Sn 3.98 Å.", "Formation energy: −0.838 eV per atom, from bcc K (space group Im-3m), grey Sn (space group Fd-3m) and orthorhombic S₈ (space group Fddd).", "Magnetism: no moments.", "r²SCAN had relaxed the crystal to 26.86 Å³ per atom.", "Band gap (B3LYP): 2.50 eV, indirect, from the zone-boundary point k = (1, 0, 0) to Γ. The least direct gap is 2.71 eV, at Γ. On this structure r²SCAN's gap is 1.73 eV, and its least direct gap is 1.95 eV. Here k is in the reciprocal axes of the conventional cell."]}, "run_times": {"this_calculation": ["r²SCAN single point, 2 runs (18 atoms): 7 s (15 k-points) and 17 s (24 k-points, spin-polarised) on 4 vCPUs (AMD EPYC).", "r²SCAN single point, 2 runs (18 atoms, 96 k-points): 8 to 28 s each on 16 vCPUs.", "r²SCAN relaxation (18 atoms, 24 k-points, 5 steps): 7 s on 16 vCPUs (AMD EPYC).", "B3LYP relaxation (18 atoms, 15 k-points, 7 steps): 53 s on 16 vCPUs (AMD EPYC).", "r²SCAN single point with band energies, 2 runs (18 atoms, 24 k-points): 6 s (bands at 18 k-points) and 8 s (bands at 54 k-points) on 16 vCPUs (AMD EPYC).", "r²SCAN single point with band energies, 2 runs (18 atoms, 24 k-points, bands at 8 k-points): 8 s each on 4 vCPUs (AMD EPYC).", "B3LYP single point with band energies (18 atoms, 24 k-points, bands at 2 k-points): 22 s on 32 vCPUs (AMD EPYC).", "Together these used 44 vCPU-minutes."]}}